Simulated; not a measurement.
{"material": "amorphous SiO₂/largely crystalline HfO₂ with an oxide layer of 50% B and 50% V", "family": "dipole layers between amorphous silica and largely crystalline hafnia", "design": {"dopant": "B", "codopant": "V", "share": 50}, "added_cations_1e14_per_cm2": {"B": 3.63, "V": 3.63}, "method": "Learned potentials made this structure. NEP89 quenched the two films, and PET-MAD relaxed them, and then, with every mass set to 25 u, melted the middle of the stack at 5000 K, held it at 3200 K for 4.5 ps, cooled it to 1400 K in 9 ps and then to 100 K, and relaxed it. r²SCAN at 500 eV (PAW, Γ point, dipole correction) then relaxed it for up to 12 steps, towards 0.12 eV/Å. Atoms tagged 0 stayed where the potentials put them, and those tagged 2 moved as one body. The undoped stacks' and crystalline oxides' values were calculated beforehand in the DFT code, with the same PAW files. A threshold shift is the vacuum step of a blank, which is the same stack with a layer of HfO₂, less this stack's.", "check_against_measurements": "This method missed its check: for six elements, differences between mean shifts were 0.32 V off, where 0.25 was allowed and predicting no change gives 0.44. That supports a large change's direction, and not its size. The other quantities are unchecked. No measured shift was compared for B. No measured shift was compared for V.", "limits": "There is no silicon channel, gate metal or fixed charge, and the layer was put at the interface by hand. The potentials have no explicit long-range electrostatics. PET-MAD's energies favour large dipoles more than r²SCAN's do, so it probably exaggerates differences between layers. The slab's free faces can set its gap. The melt's height is fixed by an assumed volume for each oxide, which the added thickness mostly repeats.", "note": "This is one small glass. Its step scatters from glass to glass by 0.6 to 1.2 V, depending on the layer, so only the mean of many is a prediction. A state's shares are as the DFT code divides it among the atoms, and another division would give other shares.", "zero_of_the_shifts": "The blank only adds HfO₂ to HfO₂, which should shift nothing, yet its vacuum step lies 0.26 ± 0.05 V from that of the stack with no layer, for an unknown cause. So the zero of these shifts is unsure by about that much, and those from the blank were mostly more negative than the measured ones. This layer's mean shift is negative from the blank and positive from the stack with no layer, so the calculation doesn't show which way it moves a threshold.", "threshold_shift_of_all_cells_V": {"mean": -0.164, "standard_error": 0.074, "cells": 119, "mean_from_the_stack_with_no_layer": 0.111}, "r2SCAN": {"vacuum_step_hafnia_less_silica_eV": -0.519, "slab_gap_eV": 1.58, "highest_filled_state_shares": {"O": 0.96, "Si": 0.0, "Hf": 0.04, "B": 0.0, "V": 0.0}, "lowest_empty_state_shares": {"O": 0.23, "Si": 0.0, "Hf": 0.02, "B": 0.0, "V": 0.75}, "threshold_shift_V": -0.277, "largest_force_left_eV_per_angstrom": 0.089, "dopants": {"B": {"effective_coordination_number": 2.97, "oxygen_bond_angstrom": 1.369, "share_of_its_oxygens_on_Si": 0.0, "share_of_its_oxygens_on_Hf": 0.73}, "V": {"effective_coordination_number": 4.1, "oxygen_bond_angstrom": 1.753, "share_of_its_oxygens_on_Si": 0.0, "share_of_its_oxygens_on_Hf": 0.69}}, "Si_O_Si_bridges": 48, "oxygens_on_one_Si": 0, "O_O_bonds": 0}, "structure_from_the_learned_potentials": {"cell_angstrom": [10.5, 10.5, 29.0], "elements": "O Si O O Si O O O Si O O O Si Si O O Si O O Si Si Si O O O O O O O Si Si O O Si O Si Si O Si O O O O O O O Si O O Si O Si O Si O Si O O O Si O O O Si O O Si Si O O O O O O Hf O O Hf O Hf O Hf O O Hf O O O O O O Hf O O Hf Hf O O Hf O Hf O O O O O O Hf Hf Hf O Hf O Hf Hf O Hf O O O O Hf O O O Hf Hf O O Hf O O O Hf O O Hf O O O Hf O O O O B O O B O O O O V V O O O O V O B O O O B O V", "tags": "111010011110011110000000011011011100110100001000111110100110100100001011222122221211212122112121111122112111112221121122112212211222121112221221111111111111111111111111", "positions_angstrom": [[0.433, 8.409, 12.248], [9.726, 9.431, 11.876], [5.978, 6.189, 8.977], [5.727, 4.44, 7.202], [4.128, 8.164, 11.563], [9.86, 3.636, 5.802], [4.069, 10.345, 7.541], [7.554, 7.852, 10.319], [0.719, 1.544, 11.771], [6.885, 3.917, 9.604], [5.631, 7.978, 12.218], [3.89, 1.062, 5.198], [5.192, 7.603, 5.986], [6.165, 1.137, 10.726], [1.0, 4.615, 9.848], [3.249, 5.707, 8.97], [1.647, 5.942, 9.107], [2.062, 2.992, 5.551], [9.553, 6.292, 5.96], [6.739, 4.906, 8.36], [4.602, 10.347, 5.996], [10.162, 10.208, 6.428], [0.714, 2.523, 7.738], [4.682, 3.587, 5.114], [3.867, 2.398, 7.457], [9.128, 4.436, 18.678], [2.25, 1.266, 12.181], [0.279, 1.008, 5.631], [8.919, 2.327, 8.995], [8.503, 8.646, 9.257], [3.622, 2.554, 5.837], [1.347, 7.197, 10.098], [4.871, 1.514, 11.646], [6.978, 8.68, 11.606], [6.201, 0.14, 6.163], [4.479, 6.776, 8.83], [1.332, 7.174, 11.726], [0.57, 1.54, 10.174], [4.22, 1.172, 8.483], [3.2, 0.962, 9.728], [7.399, 4.626, 5.226], [4.439, 8.884, 5.288], [8.222, 4.952, 7.673], [5.248, 6.187, 5.192], [5.695, 1.333, 9.168], [1.017, 6.368, 7.668], [5.783, 4.693, 5.61], [9.318, 7.638, 8.296], [0.612, 5.757, 12.132], [0.206, 4.443, 11.275], [3.639, 9.683, 11.718], [3.492, 0.726, 11.317], [10.202, 0.426, 12.35], [8.778, 4.847, 6.127], [6.501, 10.101, 11.007], [7.301, 9.563, 6.666], [8.658, 9.953, 5.887], [0.555, 3.132, 12.273], [2.906, 7.266, 12.196], [10.303, 7.266, 7.052], [7.462, 2.01, 11.135], [10.142, 0.188, 7.982], [4.367, 7.405, 7.357], [8.152, 3.122, 10.179], [7.586, 9.566, 8.268], [0.325, 8.695, 6.398], [10.347, 1.604, 8.75], [0.586, 2.57, 6.123], [9.145, 4.158, 10.938], [6.732, 8.081, 6.263], [9.494, 9.486, 10.256], [4.283, 7.88, 9.98], [8.753, 9.474, 21.871], [5.253, 6.751, 22.071], [1.754, 8.225, 23.456], [2.787, 4.109, 14.258], [3.495, 1.829, 23.88], [10.5, 0.388, 22.35], [5.246, 4.221, 21.874], [0.0, 5.637, 22.357], [0.496, 3.253, 16.761], [5.255, 8.224, 23.461], [10.48, 5.947, 20.215], [1.257, 3.102, 19.404], [7.001, 0.387, 22.358], [5.477, 3.252, 13.844], [6.999, 1.826, 23.885], [6.92, 5.713, 20.273], [0.003, 9.52, 23.824], [1.751, 6.75, 22.068], [6.289, 1.82, 17.707], [5.402, 1.35, 19.497], [1.75, 1.501, 22.064], [9.567, 7.212, 15.152], [8.747, 2.973, 23.461], [0.975, 7.944, 20.183], [7.081, 9.178, 15.425], [7.735, 2.526, 13.993], [0.079, 1.024, 16.591], [1.779, 0.633, 17.757], [1.748, 2.972, 23.458], [7.006, 9.52, 23.834], [1.808, 1.399, 15.241], [5.384, 5.301, 18.237], [3.503, 7.081, 23.88], [0.053, 5.116, 14.809], [4.342, 3.133, 19.451], [1.673, 1.269, 19.66], [8.038, 2.84, 18.001], [0.917, 3.425, 14.808], [10.5, 1.826, 23.881], [3.501, 5.637, 22.355], [8.752, 6.751, 22.07], [6.328, 0.17, 16.452], [0.736, 4.713, 18.361], [8.75, 1.504, 22.068], [8.595, 6.238, 19.432], [3.935, 5.611, 20.14], [3.505, 9.523, 23.832], [0.004, 7.078, 23.885], [7.053, 0.432, 20.233], [3.28, 9.502, 17.64], [5.258, 9.471, 21.875], [5.251, 1.5, 22.071], [6.779, 3.182, 19.654], [8.754, 8.224, 23.458], [7.0, 5.636, 22.359], [7.728, 9.721, 17.851], [0.115, 0.135, 20.282], [3.5, 0.387, 22.354], [6.991, 4.269, 23.835], [1.757, 9.472, 21.871], [1.913, 6.529, 19.018], [5.247, 2.975, 23.46], [7.701, 6.78, 17.644], [5.005, 10.241, 18.154], [8.746, 10.158, 19.487], [8.742, 4.223, 21.877], [7.005, 7.077, 23.886], [1.748, 4.222, 21.874], [8.526, 8.353, 16.375], [10.493, 4.269, 23.831], [3.496, 4.272, 23.832], [2.143, 9.05, 19.18], [5.98, 1.116, 14.734], [10.219, 6.15, 15.654], [3.656, 10.455, 15.864], [9.559, 8.213, 19.436], [8.614, 2.007, 14.878], [9.962, 1.968, 14.646], [9.41, 1.375, 18.407], [3.804, 7.536, 17.475], [7.535, 4.199, 16.515], [6.633, 5.63, 16.554], [4.263, 3.74, 14.988], [4.928, 5.003, 15.862], [2.771, 4.834, 17.513], [8.296, 8.976, 12.542], [6.92, 6.445, 15.227], [3.489, 6.059, 18.372], [3.537, 0.746, 20.204], [3.089, 1.182, 15.645], [10.068, 9.682, 16.455], [8.293, 1.5, 16.132], [3.884, 2.318, 15.931], [6.395, 2.251, 14.184], [0.043, 6.076, 16.993], [5.398, 4.419, 19.771]]}, "structure_after_r2SCAN": {"cell_angstrom": [10.5, 10.5, 29.0], "elements": "O Si O O Si O O O Si O O O Si Si O O Si O O Si Si Si O O O O O O O Si Si O O Si O Si Si O Si O O O O O O O Si O O Si O Si O Si O Si O O O Si O O O Si O O Si Si O O O O O O Hf O O Hf O Hf O Hf O O Hf O O O O O O Hf O O Hf Hf O O Hf O Hf O O O O O O Hf Hf Hf O Hf O Hf Hf O Hf O O O O Hf O O O Hf Hf O O Hf O O O Hf O O Hf O O O Hf O O O O B O O B O O O O V V O O O O V O B O O O B O V", "tags": "111010011110011110000000011011011100110100001000111110100110100100001011222122221211212122112121111122112111112221121122112212211222121112221221111111111111111111111111", "positions_angstrom": [[0.412, 8.422, 12.252], [9.706, 9.456, 11.891], [5.98, 6.19, 8.974], [5.727, 4.44, 7.202], [4.102, 8.179, 11.558], [9.86, 3.636, 5.802], [4.069, 10.345, 7.541], [7.544, 7.856, 10.316], [0.703, 1.574, 11.776], [6.86, 3.899, 9.587], [5.604, 7.999, 12.206], [3.89, 1.062, 5.198], [5.192, 7.603, 5.986], [6.157, 1.145, 10.726], [0.986, 4.63, 9.822], [3.247, 5.708, 8.97], [1.649, 5.956, 9.105], [2.062, 2.992, 5.551], [9.553, 6.292, 5.96], [6.739, 4.906, 8.36], [4.602, 10.347, 5.996], [10.162, 10.208, 6.428], [0.714, 2.523, 7.738], [4.682, 3.587, 5.114], [3.867, 2.398, 7.457], [8.539, 4.999, 18.727], [2.24, 1.311, 12.181], [0.279, 1.008, 5.631], [8.92, 2.33, 8.993], [8.503, 8.648, 9.261], [3.622, 2.554, 5.837], [1.336, 7.207, 10.098], [4.87, 1.522, 11.656], [6.955, 8.691, 11.595], [6.201, 0.14, 6.163], [4.479, 6.776, 8.83], [1.306, 7.187, 11.726], [0.568, 1.51, 10.172], [4.22, 1.172, 8.483], [3.202, 0.985, 9.73], [7.399, 4.626, 5.226], [4.439, 8.884, 5.288], [8.222, 4.952, 7.673], [5.248, 6.187, 5.192], [5.693, 1.339, 9.165], [1.017, 6.368, 7.668], [5.783, 4.693, 5.61], [9.318, 7.638, 8.296], [0.554, 5.771, 12.109], [0.171, 4.46, 11.228], [3.601, 9.698, 11.701], [3.478, 0.75, 11.324], [10.191, 0.451, 12.368], [8.778, 4.847, 6.127], [6.479, 10.104, 10.979], [7.301, 9.563, 6.666], [8.658, 9.953, 5.887], [0.494, 3.159, 12.206], [2.881, 7.274, 12.196], [10.303, 7.266, 7.052], [7.463, 2.011, 11.129], [10.142, 0.188, 7.982], [4.367, 7.405, 7.357], [8.138, 3.125, 10.166], [7.586, 9.566, 8.268], [0.325, 8.695, 6.398], [10.347, 1.604, 8.75], [0.586, 2.57, 6.123], [9.103, 4.208, 10.894], [6.732, 8.081, 6.263], [9.49, 9.488, 10.263], [4.268, 7.882, 9.975], [8.165, 10.006, 21.887], [4.666, 7.284, 22.086], [1.167, 8.758, 23.472], [2.178, 4.653, 14.332], [2.908, 2.362, 23.896], [9.912, 0.921, 22.366], [4.659, 4.754, 21.89], [-0.587, 6.17, 22.373], [-0.162, 3.803, 16.789], [4.668, 8.757, 23.477], [9.899, 6.493, 20.23], [0.675, 3.656, 19.411], [6.414, 0.92, 22.373], [4.758, 3.645, 13.788], [6.412, 2.359, 23.901], [6.322, 6.246, 20.29], [-0.584, 10.053, 23.839], [1.164, 7.283, 22.084], [5.729, 2.356, 17.738], [4.814, 1.867, 19.497], [1.162, 2.034, 22.08], [9.07, 7.826, 15.19], [8.16, 3.506, 23.477], [0.406, 8.483, 20.207], [6.578, 9.712, 15.439], [7.037, 3.003, 13.961], [-0.547, 1.579, 16.603], [1.162, 1.217, 17.765], [1.16, 3.505, 23.474], [6.419, 10.053, 23.85], [1.116, 1.961, 15.218], [4.768, 5.86, 18.258], [2.915, 7.614, 23.896], [-0.438, 5.744, 14.858], [3.747, 3.651, 19.471], [1.094, 1.824, 19.674], [7.454, 3.402, 18.07], [0.286, 3.992, 14.867], [9.912, 2.359, 23.897], [2.914, 6.17, 22.371], [8.165, 7.284, 22.085], [5.83, 0.696, 16.499], [0.149, 5.296, 18.436], [8.163, 2.037, 22.084], [7.995, 6.793, 19.473], [3.373, 6.127, 20.172], [2.918, 10.056, 23.848], [-0.583, 7.611, 23.9], [6.456, 0.953, 20.247], [2.649, 10.042, 17.599], [4.671, 10.004, 21.891], [4.664, 2.033, 22.087], [6.182, 3.714, 19.7], [8.167, 8.757, 23.474], [6.413, 6.169, 22.374], [7.145, 10.231, 17.899], [-0.471, 0.703, 20.298], [2.913, 0.92, 22.37], [6.403, 4.802, 23.851], [1.17, 10.005, 21.887], [1.384, 7.047, 19.114], [4.66, 3.508, 23.476], [7.096, 7.285, 17.68], [4.382, 10.804, 18.086], [8.169, 10.7, 19.527], [8.154, 4.756, 21.893], [6.417, 7.61, 23.902], [1.16, 4.754, 21.89], [7.968, 8.865, 16.442], [9.905, 4.802, 23.847], [2.909, 4.805, 23.848], [1.485, 9.592, 19.128], [5.332, 1.587, 14.795], [9.705, 6.761, 15.709], [2.85, 10.909, 15.8], [8.978, 8.755, 19.463], [7.962, 2.564, 14.851], [9.299, 2.617, 14.591], [8.79, 1.912, 18.424], [3.18, 8.07, 17.478], [6.981, 4.724, 16.549], [6.044, 6.131, 16.578], [3.638, 4.19, 15.004], [4.382, 5.413, 15.877], [2.148, 5.399, 17.49], [8.266, 9.008, 12.53], [6.349, 6.952, 15.258], [2.931, 6.579, 18.353], [2.948, 1.258, 20.207], [2.386, 1.673, 15.628], [9.475, 10.231, 16.535], [7.696, 2.035, 16.111], [3.228, 2.769, 15.943], [5.709, 2.691, 14.162], [-0.535, 6.668, 17.062], [4.786, 4.948, 19.827]]}, "run_times": ["melt and quench of 2 cells with the learned potential PET-MAD, 64 runs (168 atoms): 3,073 to 8,856 s each on 4 vCPUs (AMD EPYC, Intel Xeon).", "r²SCAN relaxation, 128 runs (168 atoms): 133 to 904 s each on 16 vCPUs (AMD EPYC, Intel Xeon).", "HSE06 single point, 4 runs (168 atoms): 426 to 1,150 s each on 16 vCPUs (AMD EPYC, Intel Xeon)."]}